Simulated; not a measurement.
{"material": "amorphous P₀.₉Ta₀.₁O₂.₅ on InP", "family": "amorphous insulators on silicon, germanium and other cubic channels", "design": {"channel": "InP", "host": "P", "guest": "Ta", "share": 0.1, "nitrogen": 0}, "what": "one cell of amorphous P₀.₉Ta₀.₁O₂.₅", "formula": "Ta3O75P27", "method": "Quenched from the melt with the learned potential PET-MAD, which also gave the vibrations, and relaxed with its cell in r²SCAN (our DFT code). The gap with vibrations is from one snapshot, so its difference from the gap at rest is noisy. A gap is at Γ. It passes over one filled level for every 20 anions, and up to as many empty ones that are spread over fewer than ten atoms. The optical permittivity is from r²SCAN in VASP.", "check_against_measurements": {"summary": "This method failed its check, against internal photoemission from one group on 12 channels and photoemission from seven groups on silicon. Between channels, a change in the insulator's conduction edge over the channel's valence edge was 0.68 eV off (root mean square), where 0.5 was allowed and predicting no change gives 0.70. A change of insulator was 0.69 eV off for electrons, against 0.64, and 0.87 for holes, against 0.92. Without silica, both were about twice as far off as predicting no change. Against internal photoemission, the conduction edges of insulators other than silica lay 0.5 eV too low on silicon, on average, and 0.5 eV too high on germanium. Barriers for holes were 0.7 eV too high on average, and Al₂O₃'s and HfO₂'s on silicon 0.9 to 2.3 eV too high. Nine of the alloy channels weren't compared, SiGe among them. The channel's gap, which the barrier for electrons subtracts, is unchecked, as are the density, the permittivity and the bonds.", "properties": {}}, "caveats": ["By our own rule, a cell is partly crystallised if its cations' strongest Bragg peak is over half a perfect crystal's. Glassy ones have 0.15 to 0.4 of it, and some lie between.", "The hybrid's gaps of these glasses can miss those of real films by about 2 eV either way. Silica's is 9.9 eV against a measured 8.9 (Afanas'ev and Stesmans, 2000)."], "quench_ps": 13.8, "partly_crystallised": false, "density_g_cm3": 2.15, "optical_permittivity_zz": 2.04, "gap_ev": {"r2scan": 3.815, "hse06": 4.909, "dielectric_dependent_pbe0": 7.991, "dielectric_dependent_pbe0_with_vibrations": 8.306}, "cations": {"P": {"anions_around": 4.0, "median_bond_angstrom": 1.569}, "Ta": {"anions_around": 6.333, "median_bond_angstrom": 2.016}}, "largest_force_left_ev_angstrom": 0.485, "structure_from_learned_potential": {"lattice_angstrom": [[12.977, 0.0, 0.0], [0.0, 12.977, 0.0], [0.0, 0.0, 12.977]], "sites_fractional": [["O", 0.7707, 0.4492, 0.7618], ["P", 0.1766, 0.3429, 0.8976], ["P", 0.5802, 0.8057, 0.6667], ["O", 0.2049, 0.5407, 0.1407], ["P", 0.6856, 0.3131, 0.3631], ["P", 0.036, 0.052, 0.3517], ["O", 0.3978, 0.2291, 0.0894], ["O", 0.5566, 0.9102, 0.595], ["O", 0.1931, 0.2119, 0.673], ["O", 0.6993, 0.4563, 0.5709], ["O", 0.3018, 0.5767, 0.9702], ["O", 0.2191, 0.0468, 0.7728], ["O", 0.0168, 0.8534, 0.1852], ["Ta", 0.3232, 0.3049, 0.6885], ["O", 0.6957, 0.284, 0.0624], ["O", 0.8017, 0.8581, 0.4752], ["P", 0.0155, 0.2593, 0.2616], ["P", 0.3899, 0.1029, 0.077], ["P", 0.7457, 0.9182, 0.7458], ["P", 0.5665, 0.971, 0.0771], ["O", 0.039, 0.8964, 0.5601], ["O", 0.2884, 0.3973, 0.5814], ["O", 0.5132, 0.0801, 0.0843], ["O", 0.9463, 0.9679, 0.3351], ["O", 0.4604, 0.8015, 0.6888], ["P", 0.6696, 0.15, 0.4403], ["P", 0.4959, 0.4086, 0.848], ["O", 0.9089, 0.3021, 0.2118], ["O", 0.7189, 0.0211, 0.811], ["O", 0.8055, 0.3305, 0.3757], ["O", 0.0493, 0.0721, 0.6684], ["O", 0.395, 0.9854, 0.6768], ["O", 0.1088, 0.257, 0.2015], ["O", 0.6066, 0.8448, 0.4222], ["O", 0.4271, 0.3823, 0.4368], ["P", 0.3388, 0.3291, 0.4846], ["O", 0.2856, 0.7683, 0.996], ["P", 0.2477, 0.5007, 0.0469], ["P", 0.7183, 0.9209, 0.2361], ["O", 0.6668, 0.8141, 0.2426], ["O", 0.5836, 0.0723, 0.46], ["O", 0.1916, 0.0352, 0.5762], ["O", 0.3817, 0.2426, 0.5686], ["Ta", 0.37, 0.0477, 0.8157], ["P", 0.7468, 0.2202, 0.9848], ["O", 0.6568, 0.2653, 0.4787], ["O", 0.3717, 0.8689, 0.5162], ["O", 0.7631, 0.0926, 0.4839], ["O", 0.7316, 0.7028, 0.3862], ["P", 0.8365, 0.751, 0.43], ["O", 0.3717, 0.1812, 0.77], ["O", 0.3273, 0.0541, 0.1542], ["O", 0.4404, 0.6612, 0.0836], ["O", 0.7813, 0.2941, 0.884], ["O", 0.2336, 0.7737, 0.7976], ["P", 0.3104, 0.7963, 0.8754], ["O", 0.026, 0.0733, 0.4737], ["P", 0.1692, 0.0993, 0.6804], ["P", 0.9344, 0.8743, 0.2558], ["O", 0.8941, 0.7835, 0.3245], ["O", 0.1716, 0.4408, 0.9727], ["O", 0.7371, 0.9594, 0.6345], ["P", 0.3715, 0.6773, 0.9982], ["O", 0.3672, 0.0903, 0.9612], ["O", 0.4852, 0.5134, 0.8838], ["O", 0.5428, 0.6827, 0.3268], ["O", 0.6305, 0.977, 0.9721], ["O", 0.4474, 0.3736, 0.7468], ["O", 0.3563, 0.9059, 0.8731], ["O", 0.8366, 0.8653, 0.7804], ["P", 0.7768, 0.4032, 0.633], ["O", 0.6822, 0.1904, 0.3248], ["P", 0.4268, 0.8959, 0.6089], ["O", 0.4505, 0.3236, 0.9331], ["O", 0.6352, 0.7241, 0.6144], ["O", 0.8766, 0.4922, 0.2846], ["O", 0.998, 0.3405, 0.3557], ["O", 0.6604, 0.987, 0.1547], ["O", 0.3407, 0.414, 0.0679], ["O", 0.7192, 0.9788, 0.335], ["O", 0.637, 0.855, 0.7622], ["O", 0.7129, 0.2935, 0.6966], ["O", 0.4079, 0.7152, 0.8856], ["P", 0.3631, 0.3122, 0.0123], ["P", 0.6275, 0.0551, 0.8795], ["P", 0.7192, 0.3495, 0.8005], ["O", 0.2546, 0.2861, 0.4208], ["O", 0.1371, 0.026, 0.3142], ["O", 0.6109, 0.3675, 0.8497], ["O", 0.8292, 0.9089, 0.1935], ["O", 0.6241, 0.3878, 0.3103], ["O", 0.5036, 0.8803, 0.0885], ["O", 0.2406, 0.3741, 0.8035], ["P", 0.0702, 0.0029, 0.5636], ["P", 0.6259, 0.752, 0.3485], ["O", 0.8808, 0.3707, 0.6081], ["O", 0.8212, 0.1374, 0.9951], ["P", 0.892, 0.3845, 0.3057], ["O", 0.0808, 0.2878, 0.8876], ["Ta", 0.6882, 0.9506, 0.4916], ["O", 0.9782, 0.1516, 0.3104], ["O", 0.2624, 0.2729, 0.9634], ["O", 0.5263, 0.0424, 0.8247], ["O", 0.6422, 0.1649, 0.9145], ["O", 0.8947, 0.6841, 0.4961]]}, "structure_after_r2scan": {"lattice_angstrom": [[11.617, 1.122, 0.186], [1.122, 13.261, 0.976], [0.186, 0.976, 13.112]], "sites_fractional": [["O", 0.7657, 0.4395, 0.7198], ["P", 0.1128, 0.377, 0.8315], ["P", 0.6371, 0.7937, 0.7063], ["O", 0.058, 0.4992, 0.0661], ["P", 0.6853, 0.3064, 0.3727], ["P", 0.0978, 0.054, 0.3568], ["O", 0.3586, 0.2453, 0.0534], ["O", 0.6104, 0.8876, 0.6203], ["O", 0.1507, 0.2291, 0.6515], ["O", 0.714, 0.4371, 0.5267], ["O", 0.1833, 0.6147, 0.9517], ["O", 0.18, 0.0736, 0.7884], ["O", 0.0953, 0.8965, 0.1799], ["Ta", 0.2957, 0.2987, 0.6386], ["O", 0.5932, 0.2954, 0.0163], ["O", 0.883, 0.8508, 0.494], ["P", 0.0759, 0.277, 0.258], ["P", 0.3637, 0.1201, 0.074], ["P", 0.7985, 0.9058, 0.7708], ["P", 0.5827, 0.9754, 0.09], ["O", 0.0596, 0.913, 0.5853], ["O", 0.2795, 0.3559, 0.5027], ["O", 0.5035, 0.0861, 0.0781], ["O", 0.997, 0.9966, 0.324], ["O", 0.5121, 0.7862, 0.758], ["P", 0.6883, 0.137, 0.4546], ["P", 0.4321, 0.4211, 0.782], ["O", 0.9473, 0.3241, 0.2084], ["O", 0.7354, 0.016, 0.8097], ["O", 0.8224, 0.3065, 0.3697], ["O", 0.0151, 0.0938, 0.6549], ["O", 0.3859, 0.959, 0.7333], ["O", 0.1746, 0.2997, 0.1953], ["O", 0.6783, 0.816, 0.4607], ["O", 0.4427, 0.2608, 0.3898], ["P", 0.337, 0.2462, 0.4493], ["O", 0.1498, 0.8057, 0.9429], ["P", 0.1419, 0.5072, 0.9839], ["P", 0.755, 0.9239, 0.2593], ["O", 0.7356, 0.8116, 0.2753], ["O", 0.6032, 0.0632, 0.488], ["O", 0.1993, 0.0457, 0.6001], ["O", 0.3728, 0.1897, 0.5661], ["Ta", 0.3499, 0.0556, 0.832], ["P", 0.6922, 0.2317, 0.9731], ["O", 0.6695, 0.2475, 0.4913], ["O", 0.3608, 0.8313, 0.6096], ["O", 0.803, 0.0683, 0.4891], ["O", 0.8583, 0.6986, 0.4148], ["P", 0.9553, 0.7566, 0.4509], ["O", 0.353, 0.1795, 0.757], ["O", 0.2997, 0.085, 0.1634], ["O", 0.1608, 0.6837, 0.1267], ["O", 0.7478, 0.3043, 0.8762], ["O", 0.3038, 0.8002, 0.7997], ["P", 0.2792, 0.8219, 0.9114], ["O", 0.0424, 0.0865, 0.4636], ["P", 0.1383, 0.1192, 0.6799], ["P", 0.0073, 0.9038, 0.2593], ["O", 0.0031, 0.8062, 0.3405], ["O", 0.1115, 0.4849, 0.8749], ["O", 0.8011, 0.9366, 0.6542], ["P", 0.1972, 0.6997, 0.0213], ["O", 0.3327, 0.1006, 0.9668], ["O", 0.3677, 0.5223, 0.7927], ["O", 0.6585, 0.6571, 0.3759], ["O", 0.6684, 0.9854, 0.992], ["O", 0.4189, 0.3665, 0.69], ["O", 0.3104, 0.9206, 0.9293], ["O", 0.905, 0.8656, 0.8267], ["P", 0.7878, 0.3776, 0.6093], ["O", 0.687, 0.1916, 0.338], ["P", 0.391, 0.8475, 0.7102], ["O", 0.405, 0.3362, 0.8824], ["O", 0.7042, 0.6983, 0.6809], ["O", 0.861, 0.4893, 0.2968], ["O", 0.0304, 0.3311, 0.3581], ["O", 0.6689, 0.9869, 0.1758], ["O", 0.2701, 0.4322, 0.0066], ["O", 0.7378, 0.9736, 0.3535], ["O", 0.6959, 0.8402, 0.7947], ["O", 0.7024, 0.293, 0.6873], ["O", 0.3297, 0.7224, 0.9906], ["P", 0.3104, 0.3285, 0.9657], ["P", 0.6369, 0.0511, 0.8838], ["P", 0.6953, 0.3598, 0.7737], ["O", 0.2363, 0.2081, 0.4143], ["O", 0.2125, 0.9921, 0.3634], ["O", 0.568, 0.4117, 0.7978], ["O", 0.8771, 0.9286, 0.2092], ["O", 0.6104, 0.3956, 0.3228], ["O", 0.5265, 0.8868, 0.1023], ["O", 0.1905, 0.3848, 0.7365], ["P", 0.0753, 0.0186, 0.5705], ["P", 0.7237, 0.7358, 0.3884], ["O", 0.9075, 0.3232, 0.6056], ["O", 0.7864, 0.1562, 0.0233], ["P", 0.9031, 0.3802, 0.3079], ["O", 0.002, 0.343, 0.8351], ["Ta", 0.73, 0.9298, 0.5182], ["O", 0.0658, 0.1584, 0.2838], ["O", 0.2014, 0.3004, 0.9205], ["O", 0.5225, 0.0266, 0.8536], ["O", 0.6275, 0.1652, 0.8887], ["O", 0.0455, 0.6893, 0.512]]}, "run_times": ["r²SCAN and HSE06 on the channel's crystal in our DFT code (8 atoms): 28 s on 16 vCPUs (AMD EPYC).", "melt, quench and vibrations of the glass with PET-MAD, 6 runs (105 atoms): 2,203 to 3,036 s each on 4 vCPUs (AMD EPYC).", "r²SCAN relaxation of the glass in our DFT code, 6 runs (105 atoms): 554 to 1,867 s each on 16 vCPUs (AMD EPYC, Intel Xeon).", "levels of the glass in our DFT code, once with HSE06 and twice with dielectric-dependent PBE0, 6 runs (105 atoms): 266 to 428 s each on 16 vCPUs (AMD EPYC).", "melt and quench of the insulator on the channel with PET-MAD, 10 runs (247 atoms): 791 to 1,487 s each on 16 vCPUs (AMD EPYC, Intel Xeon).", "r²SCAN relaxation of the stack in our DFT code, 10 runs (247 atoms): 328 to 906 s each on 16 vCPUs (AMD EPYC, Intel Xeon)."]}